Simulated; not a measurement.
{"material": "amorphous LaYO₃ on GaN", "family": "amorphous insulators on GaN and silicon carbide", "design": {"channel": "GaN", "host": "Y", "guest": "La", "share": 0.5, "nitrogen": 0}, "what": "one cell of amorphous LaYO₃", "formula": "La19Y19O57", "method": "Quenched from the melt with the learned potential PET-MAD, which also gave the vibrations, and relaxed with its cell in r²SCAN (our DFT code). The gap with vibrations is from one snapshot, so its difference from the gap at rest is noisy. A gap is at Γ. It passes over one filled level for every 20 anions, and up to as many empty ones that are spread over fewer than ten atoms. The optical permittivity is from r²SCAN in VASP.", "check_against_measurements": {"summary": "Barriers for holes were compared with 18 photoemission values from three groups, mostly of simple oxides on GaN. A change of insulator within one group's values was 0.63 eV off, against 1.03 eV for predicting no change, but among the metal oxides alone it was hardly better than predicting no change. Barriers for electrons failed the same check (1.6 eV off, no better than no change), and oxynitrides, the interface's own dipole and the other properties are unchecked.", "properties": {"barrier for holes": {"bar": "missed, with an error in a change of 0.63 eV, where 0.5 was allowed and predicting no change gives 1.03", "least_change_taken_as_resolved": "0.65 eV"}}, "failed": {"barrier for electrons": "an error in a change of 1.63 eV, against a bar of 0.50 and 1.60 for predicting no change"}}, "caveats": ["The hybrid's gaps of these glasses can miss those of real films by about 2 eV either way. Silica's is 9.9 eV against a measured 8.9 (Afanas'ev and Stesmans, 2000), and MgO's barriers on GaN are 2.3 eV for holes and 0.1 for electrons, against a measured 1.2 and 2.8 (Supardan and colleagues, 2019)."], "caution": "Some of these results are doubtful; see the notes after them.", "quench_ps": 13.8, "partly_crystallised": false, "density_g_cm3": 5.398, "optical_permittivity_zz": 3.916, "gap_ev": {"r2scan": 3.719, "hse06": 4.714, "dielectric_dependent_pbe0": 5.492, "dielectric_dependent_pbe0_with_vibrations": 5.216}, "cations": {"La": {"anions_around": 6.053, "median_bond_angstrom": 2.45}, "Y": {"anions_around": 5.842, "median_bond_angstrom": 2.26}}, "largest_force_left_ev_angstrom": 0.018, "structure_from_learned_potential": {"lattice_angstrom": [[11.693, 0.0, 0.0], [0.0, 11.693, 0.0], [0.0, 0.0, 11.693]], "sites_fractional": [["O", 0.6069, 0.1518, 0.2574], ["La", 0.2279, 0.2267, 0.0388], ["Y", 0.474, 0.2955, 0.2506], ["O", 0.1422, 0.044, 0.0057], ["Y", 0.2707, 0.0574, 0.3202], ["Y", 0.019, 0.7301, 0.005], ["O", 0.3167, 0.4898, 0.4459], ["O", 0.7695, 0.4341, 0.5648], ["La", 0.5005, 0.7901, 0.398], ["O", 0.4839, 0.901, 0.5745], ["La", 0.1882, 0.6196, 0.5332], ["Y", 0.2363, 0.7403, 0.2506], ["Y", 0.8109, 0.0509, 0.6657], ["O", 0.5762, 0.2929, 0.5416], ["O", 0.8968, 0.861, 0.0507], ["La", 0.7313, 0.2933, 0.4211], ["O", 0.9087, 0.8868, 0.288], ["La", 0.2862, 0.2995, 0.7138], ["Y", 0.2836, 0.9239, 0.0413], ["O", 0.1613, 0.9111, 0.2367], ["O", 0.8526, 0.0979, 0.9993], ["O", 0.1807, 0.0003, 0.4803], ["O", 0.8115, 0.6316, 0.3087], ["O", 0.4375, 0.984, 0.367], ["La", 0.2526, 0.6489, 0.8301], ["O", 0.9111, 0.9208, 0.7759], ["Y", 0.7706, 0.7893, 0.1881], ["Y", 0.0536, 0.1431, 0.5161], ["La", 0.6736, 0.3399, 0.7243], ["O", 0.3558, 0.0774, 0.1438], ["O", 0.659, 0.8861, 0.319], ["Y", 0.9547, 0.7559, 0.6926], ["O", 0.1577, 0.2961, 0.5528], ["La", 0.9459, 0.2459, 0.8815], ["La", 0.775, 0.619, 0.5038], ["O", 0.9876, 0.6558, 0.8401], ["La", 0.9838, 0.4119, 0.6188], ["O", 0.3954, 0.2231, 0.8992], ["O", 0.6594, 0.4483, 0.8983], ["La", 0.4729, 0.4192, 0.9383], ["O", 0.3043, 0.7627, 0.4276], ["O", 0.8779, 0.4079, 0.788], ["O", 0.5775, 0.6578, 0.5316], ["O", 0.983, 0.1417, 0.6949], ["Y", 0.7884, 0.0065, 0.3746], ["Y", 0.5157, 0.7542, 0.0239], ["O", 0.9218, 0.9841, 0.5096], ["O", 0.3918, 0.821, 0.1676], ["O", 0.4141, 0.1515, 0.6576], ["O", 0.3734, 0.2141, 0.3928], ["O", 0.5772, 0.3482, 0.1012], ["Y", 0.051, 0.8718, 0.4175], ["O", 0.1456, 0.2339, 0.8476], ["Y", 0.9775, 0.2841, 0.2613], ["La", 0.7955, 0.5875, 0.8796], ["O", 0.6316, 0.9683, 0.7602], ["O", 0.8068, 0.3595, 0.2242], ["O", 0.1219, 0.1777, 0.3222], ["O", 0.1226, 0.6496, 0.1333], ["O", 0.6078, 0.6859, 0.1714], ["O", 0.3421, 0.7191, 0.6798], ["O", 0.9245, 0.2688, 0.4611], ["O", 0.8659, 0.617, 0.0774], ["La", 0.5689, 0.7777, 0.7085], ["Y", 0.9883, 0.5849, 0.249], ["O", 0.4343, 0.907, 0.9356], ["La", 0.7545, 0.9344, 0.9181], ["La", 0.6838, 0.511, 0.1827], ["La", 0.9873, 0.0185, 0.1374], ["O", 0.8552, 0.1286, 0.2504], ["La", 0.4888, 0.4709, 0.528], ["O", 0.0245, 0.2537, 0.0809], ["O", 0.9696, 0.6003, 0.5684], ["O", 0.4087, 0.6113, 0.9506], ["Y", 0.2937, 0.8861, 0.5935], ["O", 0.7709, 0.7116, 0.6831], ["O", 0.6492, 0.9156, 0.0847], ["Y", 0.5224, 0.9911, 0.2001], ["O", 0.7014, 0.099, 0.5136], ["O", 0.3075, 0.3421, 0.1873], ["O", 0.4628, 0.4193, 0.7324], ["Y", 0.227, 0.3438, 0.3714], ["O", 0.1832, 0.5016, 0.7043], ["O", 0.1122, 0.8046, 0.6021], ["La", 0.7311, 0.2107, 0.1103], ["O", 0.76, 0.1838, 0.7881], ["O", 0.2792, 0.9847, 0.7533], ["La", 0.1019, 0.0085, 0.8126], ["O", 0.6581, 0.7401, 0.8988], ["O", 0.0669, 0.4362, 0.3212], ["Y", 0.4489, 0.0546, 0.8104], ["O", 0.0858, 0.6952, 0.364], ["O", 0.581, 0.4297, 0.3409], ["Y", 0.5037, 0.11, 0.5065], ["O", 0.1694, 0.8157, 0.9277]]}, "structure_after_r2scan": {"lattice_angstrom": [[11.562, 0.432, -0.17], [0.432, 11.77, -0.212], [-0.17, -0.212, 11.867]], "sites_fractional": [["O", 0.5933, 0.1516, 0.2092], ["La", 0.2086, 0.2425, 0.0403], ["Y", 0.4517, 0.2843, 0.2537], ["O", 0.1347, 0.0558, 0.9765], ["Y", 0.2703, 0.0632, 0.3227], ["Y", 0.0324, 0.713, 0.9933], ["O", 0.3101, 0.4855, 0.4592], ["O", 0.712, 0.4476, 0.5755], ["La", 0.5118, 0.8087, 0.3819], ["O", 0.4906, 0.9093, 0.5558], ["La", 0.1844, 0.6262, 0.5262], ["Y", 0.2502, 0.7368, 0.2454], ["Y", 0.8317, 0.0437, 0.644], ["O", 0.5505, 0.2787, 0.5772], ["O", 0.909, 0.8572, 0.0316], ["La", 0.7093, 0.2851, 0.4464], ["O", 0.9152, 0.895, 0.2665], ["La", 0.3112, 0.3067, 0.7194], ["Y", 0.2684, 0.9306, 0.0533], ["O", 0.1681, 0.9141, 0.2259], ["O", 0.8288, 0.1041, 0.9968], ["O", 0.1867, 0.9991, 0.4812], ["O", 0.8216, 0.6388, 0.3013], ["O", 0.4511, 1.0, 0.349], ["La", 0.2967, 0.685, 0.8034], ["O", 0.9054, 0.9151, 0.7669], ["Y", 0.7875, 0.7802, 0.1692], ["Y", 0.0603, 0.1575, 0.5271], ["La", 0.6708, 0.3389, 0.7391], ["O", 0.3302, 0.0855, 0.1482], ["O", 0.665, 0.8841, 0.2902], ["Y", 0.9481, 0.7438, 0.692], ["O", 0.1526, 0.3117, 0.5753], ["La", 0.9425, 0.225, 0.8785], ["La", 0.8032, 0.5926, 0.4876], ["O", 0.9608, 0.6347, 0.8354], ["La", 0.0356, 0.4465, 0.7187], ["O", 0.3828, 0.231, 0.9013], ["O", 0.6673, 0.3951, 0.94], ["La", 0.4685, 0.4307, 0.9567], ["O", 0.3054, 0.7725, 0.4216], ["O", 0.8685, 0.4001, 0.8137], ["O", 0.5959, 0.6282, 0.4357], ["O", 0.0057, 0.1164, 0.701], ["Y", 0.7848, 0.0092, 0.3547], ["Y", 0.5321, 0.7574, 0.0094], ["O", 0.9307, 0.993, 0.4888], ["O", 0.4085, 0.8068, 0.1746], ["O", 0.3752, 0.1215, 0.6651], ["O", 0.363, 0.2119, 0.4025], ["O", 0.5432, 0.3836, 0.1339], ["Y", 0.058, 0.8861, 0.3929], ["O", 0.1298, 0.3142, 0.8515], ["Y", 0.9576, 0.2851, 0.2812], ["La", 0.7822, 0.5637, 0.9315], ["O", 0.6005, 0.9665, 0.778], ["O", 0.7787, 0.3741, 0.2569], ["O", 0.1149, 0.1847, 0.3435], ["O", 0.1395, 0.645, 0.1326], ["O", 0.6557, 0.6466, 0.0999], ["O", 0.4041, 0.7022, 0.644], ["O", 0.9058, 0.254, 0.4645], ["O", 0.9006, 0.6212, 0.079], ["La", 0.593, 0.7869, 0.6861], ["Y", 0.002, 0.5864, 0.2415], ["O", 0.4371, 0.9373, 0.9833], ["La", 0.7555, 0.9427, 0.9108], ["La", 0.6401, 0.5246, 0.248], ["La", 0.9752, 0.0272, 0.1231], ["O", 0.8453, 0.1344, 0.2434], ["La", 0.4927, 0.4922, 0.5397], ["O", 0.004, 0.2467, 0.094], ["O", 0.9883, 0.5925, 0.5811], ["O", 0.4169, 0.6266, 0.9489], ["Y", 0.3084, 0.8838, 0.5839], ["O", 0.7767, 0.7508, 0.6079], ["O", 0.6583, 0.891, 0.0669], ["Y", 0.5204, 0.9899, 0.1716], ["O", 0.6923, 0.0862, 0.5033], ["O", 0.2769, 0.3389, 0.2008], ["O", 0.4716, 0.4282, 0.7579], ["Y", 0.2138, 0.3457, 0.3898], ["O", 0.2097, 0.5345, 0.7179], ["O", 0.1288, 0.7991, 0.6439], ["La", 0.7184, 0.2486, 0.1069], ["O", 0.7737, 0.1704, 0.767], ["O", 0.3084, 0.9192, 0.7685], ["La", 0.1098, 0.9621, 0.7959], ["O", 0.66, 0.7233, 0.8656], ["O", 0.0494, 0.4369, 0.3303], ["Y", 0.4324, 0.0452, 0.8277], ["O", 0.0899, 0.7033, 0.3593], ["O", 0.5483, 0.397, 0.3674], ["Y", 0.4917, 0.1073, 0.5202], ["O", 0.1717, 0.8114, 0.9304]]}, "notes_on_the_results": {"known_limit": "Against 12 measured cases on GaN and SiC, ten of this method's conduction edges were within about 0.8 eV, as often high as low. MgO's was about 3 eV too low, and that of an oxide of Al and Ti 1.5 eV too high. So a change in the barrier for electrons between insulators was no better than predicting none. "}, "run_times": ["r²SCAN and HSE06 on the channel's crystal in our DFT code (4 atoms): 11 s on 16 vCPUs (Intel Xeon).", "melt, quench and vibrations of the glass with PET-MAD, 6 runs (95 atoms): 1,310 to 1,797 s each on 4 vCPUs (AMD EPYC).", "r²SCAN relaxation of the glass in our DFT code, 6 runs (95 atoms): 314 to 618 s each on 16 vCPUs (AMD EPYC, Intel Xeon).", "levels of the glass in our DFT code, once with HSE06 and twice with dielectric-dependent PBE0, 6 runs (95 atoms): 247 to 301 s each on 16 vCPUs (AMD EPYC).", "melt and quench of the insulator on the channel with PET-MAD, 10 runs (277 atoms): 703 to 1,420 s each on 16 vCPUs (AMD EPYC, Intel Xeon).", "r²SCAN relaxation of the stack in our DFT code, 10 runs (367 atoms): 525 to 2,185 s each on 16 vCPUs (AMD EPYC, Intel Xeon)."]}